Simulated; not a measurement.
{"formula": "Sr2Mg15Al2", "space_group": "R-3m", "property": "orbital make-up of the electronic states", "method": {"name": "r²SCAN, with Löwdin's projections of the states", "program": "our DFT code", "known_error": "In our tests on 61 crystals, our DFT code and VASP agreed within 0.05 eV on a centre and 1 point on a share nine times in ten, but another choice of orbitals often changes a share by 10 to 60% of itself, and typically moves a centre by 0.1 eV, or by 0.3 for an early metal's d and 0.7 for a metal's p."}, "notes": ["Our DFT code projects the states on free atoms' orbitals, made orthogonal by Löwdin's method, and our own script averages over energy, so counts and shares are approximate.", "A shell's centre is the mean energy of the middle 80% of its filled states, over all its element's atoms, and its marks are the means around their 10% and 90% points. Its count includes its share of the bonds, so a formally empty shell has one too.", "Energies are from the Fermi level, and states are counted down to −17 eV. A shell may have gaps between its marks, so its centre is a mean and needn't be a level. Weight in a distant band can pull a mark far out, and the centre too.", "Densities of states are of both spins, and are converged to about 5%, except beside narrow peaks and in dips. Those at the Fermi level are averaged over about 0.1 eV, so beside a steep edge they take in its tail.", "The empty d shell of Sr is projected on for the shares, and not for the counts.", "The d shell of Sr is wide enough to take in part of the neighbours' states, so its weight at the Fermi level can be too high."], "caution": "Some of these results are doubtful; see the notes after them.", "structure": {"cell": {"a": 10.351, "c": 15.206}, "sites": [["Sr", "6c", 0, 0, 0.3307], ["Mg", "9d", 0.5, 0, 0.5], ["Mg", "18f", 0.2935, 0, 0], ["Mg", "18h", 0.1669, 0.8331, 0.488], ["Al", "6c", 0, 0, 0.0912]], "relaxed_in": "r²SCAN", "starting_structure": "a calculated one from the Alexandria database"}, "values": {"filled_shells": {"Al 3p": {"electrons_per_atom": 3.3, "centre_eV": -2.35, "lower_mark_eV": -5.3, "upper_mark_eV": -0.5}}, "states_at_the_fermi_level_per_eV_per_atom": 0.33, "mean_states_per_eV_per_atom_in_ranges_from_the_fermi_level": {"−1.5 to 0 eV": 0.46, "−0.3 to 0 eV": 0.42, "0 to 0.3 eV": 0.29, "0 to 1.5 eV": 0.41}, "shares_at_the_fermi_level_percent": {"Sr 4d": 25, "Al 3p": 11, "the rest": 64}, "states_at_the_fermi_level_per_eV_per_atom_of_its_element": {"Sr 4d": 0.78, "Al 3p": 0.34}}, "ground_state": {"method": "r²SCAN", "program": "our DFT code", "energy_above_hull_meV_per_atom": 33, "magnetic_order": "none"}, "notes_on_the_results": {"notes": ["Within 1.5 eV of the Fermi level the density of states, per eV and atom and averaged over about 0.1 eV, is highest (0.60) at +1.40 eV. Within 1.5 eV of the Fermi level it is lowest (0.29) at +0.10 eV.", "The rest of the states lies in shells that aren't named, such as most elements' outer s, or in no orbital, as between the atoms. At the Fermi level it is so large that the named shells are a poor description. Most metals' empty p shells aren't projected on, so their neighbours' counts and shares take in part of that weight."]}, "run_times": {"this_property": ["Our DFT code, r²SCAN single point with density of states, 2 runs (19 atoms, 5×5×5 k-mesh, 9×9×9 k-mesh for the density of states): 30 s each on 16 vCPUs (AMD EPYC).", "Of these, the runs added for the analysis of the shells (methods run: r²SCAN) used 8.0 vCPU-minutes.", "Of these, the runs added for the analysis of the Fermi level (methods run: r²SCAN) used 8.0 vCPU-minutes.", "A calculation may also rest on runs that weren't added for it."]}}